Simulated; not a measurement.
{"series": "Ions by the loss of NtBu from V(NtBu)X3, in the gas", "what_changes": "the ligand X", "about": "These values are gathered from the members' own records, and the series may have further members that aren't given here. A pair of members is compared in the methods that have both. The methods disagree on it if two put it in opposite orders, each by more than any stated margin, and it's otherwise too close to tell if one is within that margin. Signs are counted likewise. A percentage is null where the mean size is within the margin. Agreement between methods doesn't show that they're right.", "quantities": [{"quantity": "the threshold at 0 K of dissociative attachment, with the electron on what is lost, in eV", "methods_and_checks": ["A threshold is the least energy that an electron has to bring for the parts at rest, with no barrier or resonance calculated, and a negative one means that the step gives out energy. Single points in PySCF, in a triple-zeta basis with diffuse functions (quadruple zeta for CCSD(T)), on ωB97X-D3(BJ) structures, with a shared spin–orbit shift and, unless the value is vertical, zero-point energy. A member may never have been made. Each ion has the lowest form that any start reached. Other isomers weren't searched for, and may lie lower. Thresholds of attachment aren't checked against measurements."], "members": [{"member": "e⁻ + V(NtBu)H3 → VH3 + NtBu⁻ (X = H)", "note": "ωB97M-V is 1.07 eV from CCSD(T) for this value, so the main value is unsure. CCSD(T) is unsure, since its triples move it by 1.18 eV for this value. Its own record has more doubts.", "ωB97M-V": 3.58, "PBE0-D3(BJ)": 3.75, "r²SCAN-D4": 4.17, "B2GP-PLYP-D3(BJ)": 4.97, "CCSD(T)": 4.65}, {"member": "e⁻ + V(NtBu)F3 → VF3 + NtBu⁻ (X = F)", "ωB97M-V": 3.08, "PBE0-D3(BJ)": 3.31, "r²SCAN-D4": 3.91, "B2GP-PLYP-D3(BJ)": 4.5}, {"member": "e⁻ + V(NtBu)Cl3 → VCl3 + NtBu⁻ (X = Cl)", "note": "The double hybrid lies 1.07 eV outside the other functionals' range for this value. Either side may be wrong, as where one determinant describes a species badly.", "ωB97M-V": 3.17, "PBE0-D3(BJ)": 3.42, "r²SCAN-D4": 3.92, "B2GP-PLYP-D3(BJ)": 4.99}, {"member": "e⁻ + V(NtBu)Br3 → VBr3 + NtBu⁻ (X = Br)", "note": "The double hybrid lies 1.33 eV outside the other functionals' range for this value. Either side may be wrong, as where one determinant describes a species badly. In B2GP-PLYP-D3(BJ), VBr3 slid away from the electronic state that it started in.", "ωB97M-V": 3.23, "PBE0-D3(BJ)": 3.48, "r²SCAN-D4": 3.95, "B2GP-PLYP-D3(BJ)": 5.28}, {"member": "e⁻ + V(NtBu)I3 → VI3 + NtBu⁻ (X = I)", "note": "The double hybrid lies 1.56 eV outside the other functionals' range for this value. Either side may be wrong, as where one determinant describes a species badly. In B2GP-PLYP-D3(BJ), VI3 slid away from the electronic state that it started in.", "ωB97M-V": 3.35, "PBE0-D3(BJ)": 3.6, "r²SCAN-D4": 4.01, "B2GP-PLYP-D3(BJ)": 5.56}], "agreement": {"margin": 0.05, "all methods": {"on_each_member's_sign": {"agree": 5, "disagree": 0}, "on_each_pair's_order": {"agree": 4, "disagree": 2, "too_close_to_tell": 4}}, "PBE0-D3(BJ) against ωB97M-V": {"on_each_member's_sign": {"agree": 5, "disagree": 0}, "on_each_pair's_order": {"agree": 10, "disagree": 0}, "mean_difference": 0.23, "mean_absolute_difference_as_percent_of_the_mean_size": 7.0, "mean_absolute_difference_in_changes_between_members_as_percent_of_their_mean_size": 15.3}, "r²SCAN-D4 against ωB97M-V": {"on_each_member's_sign": {"agree": 5, "disagree": 0}, "on_each_pair's_order": {"agree": 7, "disagree": 0, "too_close_to_tell": 3}, "mean_difference": 0.71, "mean_absolute_difference_as_percent_of_the_mean_size": 21.6, "mean_absolute_difference_in_changes_between_members_as_percent_of_their_mean_size": 48.3}, "B2GP-PLYP-D3(BJ) against ωB97M-V": {"on_each_member's_sign": {"agree": 5, "disagree": 0}, "on_each_pair's_order": {"agree": 7, "disagree": 2, "too_close_to_tell": 1}, "mean_difference": 1.78, "mean_absolute_difference_as_percent_of_the_mean_size": 54.2, "mean_absolute_difference_in_changes_between_members_as_percent_of_their_mean_size": 192.4}}}, {"quantity": "the threshold at 0 K of dissociative ionisation, in eV", "methods_and_checks": ["A threshold is the least energy that an electron has to bring for the parts at rest, with no barrier or resonance calculated, and a negative one means that the step gives out energy. Single points in PySCF, in a triple-zeta basis with diffuse functions (quadruple zeta for CCSD(T)), on ωB97X-D3(BJ) structures, with a shared spin–orbit shift and, unless the value is vertical, zero-point energy. A member may never have been made. Each ion has the lowest form that any start reached. Other isomers weren't searched for, and may lie lower. The check that follows covers only the members that are marked as within it. On 16 measured thresholds of dissociative ionisation (of halomethanes, three hydrides and three carbonyls), ωB97M-V is off by a mean of 0.25 eV (2.1%), which passes the limit of 3% that was set beforehand, as do its trends."], "members": [{"member": "e⁻ + V(NtBu)H3 → VH3⁺ (rearranged) + NtBu + 2 e⁻ (X = H)", "note": "VH3⁺ has 1 new H–H contact at a bonding distance (0.77 Å). So this value isn't comparable with an intact ion's. ωB97M-V is 1.16 eV from CCSD(T) for this value, so the main value is unsure. CCSD(T) is unsure, since its triples move it by 1.62 eV for this value.", "ωB97M-V": 10.72, "PBE0-D3(BJ)": 10.8, "r²SCAN-D4": 11.53, "B2GP-PLYP-D3(BJ)": 11.92, "CCSD(T)": 11.89}, {"member": "e⁻ + V(NtBu)F3 → VF3⁺ + NtBu + 2 e⁻ (X = F)", "note": "The double hybrid lies 0.91 eV outside the other functionals' range for this value. Either side may be wrong, as where one determinant describes a species badly.", "ωB97M-V": 13.56, "PBE0-D3(BJ)": 13.62, "r²SCAN-D4": 13.84, "B2GP-PLYP-D3(BJ)": 14.76}, {"member": "e⁻ + V(NtBu)Br3 → VBr3⁺ + NtBu + 2 e⁻ (X = Br)", "note": "The double hybrid lies 1.04 eV outside the other functionals' range for this value. Either side may be wrong, as where one determinant describes a species badly.", "ωB97M-V": 12.71, "PBE0-D3(BJ)": 12.61, "r²SCAN-D4": 12.75, "B2GP-PLYP-D3(BJ)": 13.79}, {"member": "e⁻ + V(NtBu)I3 → VI3⁺ + NtBu + 2 e⁻ (X = I)", "note": "The double hybrid lies 1.13 eV outside the other functionals' range for this value. Either side may be wrong, as where one determinant describes a species badly. In the reference determinant of B2GP-PLYP-D3(BJ), VI3⁺ is a mixture of spins (⟨S²⟩ is 1.02, against 0.75 for a pure doublet), which makes B2GP-PLYP-D3(BJ) less sure.", "ωB97M-V": 12.42, "PBE0-D3(BJ)": 12.24, "r²SCAN-D4": 12.35, "B2GP-PLYP-D3(BJ)": 13.55}], "agreement": {"margin": 0.05, "all methods": {"on_each_member's_sign": {"agree": 4, "disagree": 0}, "on_each_pair's_order": {"agree": 6, "disagree": 0}}, "PBE0-D3(BJ) against ωB97M-V": {"on_each_member's_sign": {"agree": 4, "disagree": 0}, "on_each_pair's_order": {"agree": 6, "disagree": 0}, "mean_difference": -0.035, "mean_absolute_difference_as_percent_of_the_mean_size": 0.9, "mean_absolute_difference_in_changes_between_members_as_percent_of_their_mean_size": 10.7}, "r²SCAN-D4 against ωB97M-V": {"on_each_member's_sign": {"agree": 4, "disagree": 0}, "on_each_pair's_order": {"agree": 6, "disagree": 0}, "mean_difference": 0.265, "mean_absolute_difference_as_percent_of_the_mean_size": 2.4, "mean_absolute_difference_in_changes_between_members_as_percent_of_their_mean_size": 32.7}, "B2GP-PLYP-D3(BJ) against ωB97M-V": {"on_each_member's_sign": {"agree": 4, "disagree": 0}, "on_each_pair's_order": {"agree": 6, "disagree": 0}, "mean_difference": 1.15, "mean_absolute_difference_as_percent_of_the_mean_size": 9.3, "mean_absolute_difference_in_changes_between_members_as_percent_of_their_mean_size": 4.9}}}, {"quantity": "the threshold at 0 K of dissociative attachment, with the electron on what remains, in eV", "methods_and_checks": ["A threshold is the least energy that an electron has to bring for the parts at rest, with no barrier or resonance calculated, and a negative one means that the step gives out energy. Single points in PySCF, in a triple-zeta basis with diffuse functions (quadruple zeta for CCSD(T)), on ωB97X-D3(BJ) structures, with a shared spin–orbit shift and, unless the value is vertical, zero-point energy. A member may never have been made. Each ion has the lowest form that any start reached. Other isomers weren't searched for, and may lie lower. Thresholds of attachment aren't checked against measurements."], "members": [{"member": "e⁻ + V(NtBu)H3 → VH3⁻ + NtBu (X = H)", "note": "ωB97M-V is 1.17 eV from CCSD(T) for this value, so the main value is unsure. CCSD(T) is unsure, since its triples move it by 1.49 eV for this value. Its own record has more doubts.", "ωB97M-V": 2.32, "PBE0-D3(BJ)": 2.45, "r²SCAN-D4": 3.04, "B2GP-PLYP-D3(BJ)": 3.78, "CCSD(T)": 3.49}, {"member": "e⁻ + V(NtBu)F3 → VF3⁻ + NtBu (X = F)", "ωB97M-V": 1.56, "PBE0-D3(BJ)": 1.77, "r²SCAN-D4": 2.67, "B2GP-PLYP-D3(BJ)": 2.96}, {"member": "e⁻ + V(NtBu)Br3 → VBr3⁻ + NtBu (X = Br)", "note": "ωB97M-V lies 0.41 eV outside the other functionals' range for this value, so the main value is unsure. In smaller compounds of transition metals where it did so, CCSD(T) usually lay towards the others. The double hybrid lies 0.93 eV outside the other functionals' range for this value. Either side may be wrong, as where one determinant describes a species badly.", "ωB97M-V": 0.17, "PBE0-D3(BJ)": 0.58, "r²SCAN-D4": 1.4, "B2GP-PLYP-D3(BJ)": 2.33}, {"member": "e⁻ + V(NtBu)I3 → VI3⁻ + NtBu (X = I)", "note": "ωB97M-V lies 0.48 eV outside the other functionals' range for this value, so the main value is unsure. In smaller compounds of transition metals where it did so, CCSD(T) usually lay towards the others. The double hybrid lies 1.26 eV outside the other functionals' range for this value. Either side may be wrong, as where one determinant describes a species badly.", "ωB97M-V": -0.04, "PBE0-D3(BJ)": 0.45, "r²SCAN-D4": 1.21, "B2GP-PLYP-D3(BJ)": 2.47}], "agreement": {"margin": 0.05, "all methods": {"on_each_member's_sign": {"agree": 3, "disagree": 0, "too_close_to_tell": 1}, "on_each_pair's_order": {"agree": 5, "disagree": 1}}, "PBE0-D3(BJ) against ωB97M-V": {"on_each_member's_sign": {"agree": 3, "disagree": 0, "too_close_to_tell": 1}, "on_each_pair's_order": {"agree": 6, "disagree": 0}, "mean_difference": 0.31, "mean_absolute_difference_as_percent_of_the_mean_size": 30.3, "mean_absolute_difference_in_changes_between_members_as_percent_of_their_mean_size": 15.1}, "r²SCAN-D4 against ωB97M-V": {"on_each_member's_sign": {"agree": 3, "disagree": 0, "too_close_to_tell": 1}, "on_each_pair's_order": {"agree": 6, "disagree": 0}, "mean_difference": 1.08, "mean_absolute_difference_as_percent_of_the_mean_size": 105.4, "mean_absolute_difference_in_changes_between_members_as_percent_of_their_mean_size": 20.2}, "B2GP-PLYP-D3(BJ) against ωB97M-V": {"on_each_member's_sign": {"agree": 3, "disagree": 0, "too_close_to_tell": 1}, "on_each_pair's_order": {"agree": 5, "disagree": 1}, "mean_difference": 1.88, "mean_absolute_difference_as_percent_of_the_mean_size": 184.1, "mean_absolute_difference_in_changes_between_members_as_percent_of_their_mean_size": 47.6}}}]}